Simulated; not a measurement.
{"material": "amorphous Zr₀.₇Y₀.₃O₁.₈₅ on Ge", "family": "amorphous insulators on silicon, germanium and other cubic channels", "design": {"channel": "Ge", "host": "Zr", "guest": "Y", "share": 0.3, "nitrogen": 0}, "what": "one periodic stack of amorphous Zr₀.₇Y₀.₃O₁.₈₅ and Ge(001), with two interfaces", "formula": "Y12Zr28Ge88O90", "method": "A stack is periodic, with two abrupt interfaces on Ge(001), and has no native oxide, interlayer, hydrogen or fixed charge. The insulator has just enough extra anions to take the electrons of the faces' cut bonds. The insulator was melted and quenched between the faces by the learned potential PET-MAD, with every mass set to 25 u, under restraints that keep the channel whole, its back bonds free of anions, the anions apart and the film unpolarised. Then r²SCAN relaxed it for up to about eight steps at one k-point, with the channel's inner planes held, and lined up the two sides by the potentials at their atoms. The insulator's edges are medians over 6 cells of the glass alone, which PET-MAD quenched and r²SCAN relaxed. They are from PBE0 with 1/ε∞ of exact exchange, in one snapshot of PET-MAD's zero-point and 300 K vibrations. The channel's edges are HSE06's at r²SCAN's lattice, with the valence edge raised as spin–orbit coupling raises r²SCAN's. The code is our DFT code, but for the channel's lattice and spin–orbit shift and the glass's ε∞, which are VASP's.", "check_against_measurements": {"summary": "This method failed its check, against internal photoemission from one group on 12 channels and photoemission from seven groups on silicon. Between channels, a change in the insulator's conduction edge over the channel's valence edge was 0.68 eV off (root mean square), where 0.5 was allowed and predicting no change gives 0.70. A change of insulator was 0.69 eV off for electrons, against 0.64, and 0.87 for holes, against 0.92. Without silica, both were about twice as far off as predicting no change. Against internal photoemission, the conduction edges of insulators other than silica lay 0.5 eV too low on silicon, on average, and 0.5 eV too high on germanium. Barriers for holes were 0.7 eV too high on average, and Al₂O₃'s and HfO₂'s on silicon 0.9 to 2.3 eV too high. Nine of the alloy channels weren't compared, SiGe among them. The channel's gap, which the barrier for electrons subtracts, is unchecked, as are the density, the permittivity and the bonds.", "properties": {}}, "caveats": ["The potential feels no long-range field, and it sets where the ions near the interface end up, and so the interface's dipole. Melting eight pairs again in r²SCAN moved their mean barriers by up to 0.7 eV, and the standard errors leave that out.", "A stack has a gap if r²SCAN gives it over 0.3 eV at its one k-point. The others are averaged in, and the mean is unsound if they are the majority.", "By our own rule, a cell is partly crystallised if its cations' strongest Bragg peak is over half a perfect crystal's. Glassy ones have 0.15 to 0.4 of it, and some lie between.", "The hybrid's gaps of these glasses can miss those of real films by about 2 eV either way. Silica's is 9.9 eV against a measured 8.9 (Afanas'ev and Stesmans, 2000)."], "this_stack": {"electron_barrier_ev": 2.235, "hole_barrier_ev": 2.924, "r2scan_gap_at_one_k_point_ev": 0.849}, "mean_of_all_stacks": {"electron_barrier_ev": 2.369, "hole_barrier_ev": 2.79, "percent_with_a_gap": 100.0}, "partly_crystallised": false, "strongest_bragg_peak_of_the_cations": 0.411, "mean_atom_of_the_channel_faces": {"bonds_to_insulator_anions": 2.062, "bonds_to_insulator_cations": 0.0, "bonds_along_the_face": 0.0, "share_with_under_four_bonds": 0.0}, "largest_force_left_ev_angstrom": 0.138, "quench_ps": 13.8, "structure_from_learned_potential": {"lattice_angstrom": [[11.361, 0.0, 0.0], [0.0, 11.361, 0.0], [0.0, 0.0, 29.967]], "sites_fractional": [["Ge", 0.0368, 0.0031, 0.4784], ["Ge", 0.2262, 0.2285, 0.4758], ["Ge", 0.0275, 0.5368, 0.4774], ["Ge", 0.2421, 0.754, 0.4752], ["Ge", 0.5434, 0.0333, 0.4793], ["Ge", 0.7518, 0.2405, 0.4689], ["Ge", 0.5198, 0.5019, 0.4806], ["Ge", 0.7251, 0.7256, 0.472], ["Ge", 0.1209, 0.3761, 0.4304], ["Ge", 0.3818, 0.1266, 0.4314], ["Ge", 0.1349, 0.8788, 0.4233], ["Ge", 0.3743, 0.6192, 0.4334], ["Ge", 0.6261, 0.3745, 0.4265], ["Ge", 0.8856, 0.1106, 0.4295], ["Ge", 0.6243, 0.8776, 0.4283], ["Ge", 0.8808, 0.6287, 0.4266], ["Ge", 0.997, 0.2494, 0.3814], ["Ge", 0.2596, 0.0052, 0.3796], ["Ge", 0.0018, 0.755, 0.3791], ["Ge", 0.251, 0.4985, 0.3824], ["Ge", 0.4992, 0.251, 0.3805], ["Ge", 0.7532, 0.9974, 0.3804], ["Ge", 0.4948, 0.7483, 0.3825], ["Ge", 0.7531, 0.5015, 0.3802], ["Ge", 0.125, 0.125, 0.3317], ["Ge", 0.375, 0.375, 0.3317], ["Ge", 0.125, 0.625, 0.3317], ["Ge", 0.375, 0.875, 0.3317], ["Ge", 0.625, 0.125, 0.3317], ["Ge", 0.875, 0.375, 0.3317], ["Ge", 0.625, 0.625, 0.3317], ["Ge", 0.875, 0.875, 0.3317], ["Ge", 0.0, 0.0, 0.2843], ["Ge", 0.25, 0.25, 0.2843], ["Ge", 0.0, 0.5, 0.2843], ["Ge", 0.25, 0.75, 0.2843], ["Ge", 0.5, 0.0, 0.2843], ["Ge", 0.75, 0.25, 0.2843], ["Ge", 0.5, 0.5, 0.2843], ["Ge", 0.75, 0.75, 0.2843], ["Ge", 0.125, 0.375, 0.2369], ["Ge", 0.375, 0.125, 0.2369], ["Ge", 0.125, 0.875, 0.2369], ["Ge", 0.375, 0.625, 0.2369], ["Ge", 0.625, 0.375, 0.2369], ["Ge", 0.875, 0.125, 0.2369], ["Ge", 0.625, 0.875, 0.2369], ["Ge", 0.875, 0.625, 0.2369], ["Ge", 0.0, 0.25, 0.1896], ["Ge", 0.25, 0.0, 0.1896], ["Ge", 0.0, 0.75, 0.1896], ["Ge", 0.25, 0.5, 0.1896], ["Ge", 0.5, 0.25, 0.1896], ["Ge", 0.75, 0.0, 0.1896], ["Ge", 0.5, 0.75, 0.1896], ["Ge", 0.75, 0.5, 0.1896], ["Ge", 0.125, 0.125, 0.1422], ["Ge", 0.375, 0.375, 0.1422], ["Ge", 0.125, 0.625, 0.1422], ["Ge", 0.375, 0.875, 0.1422], ["Ge", 0.625, 0.125, 0.1422], ["Ge", 0.875, 0.375, 0.1422], ["Ge", 0.625, 0.625, 0.1422], ["Ge", 0.875, 0.875, 0.1422], ["Ge", 0.0004, 0.0027, 0.0952], ["Ge", 0.2538, 0.2488, 0.0966], ["Ge", 0.0001, 0.5008, 0.091], ["Ge", 0.2439, 0.7523, 0.0933], ["Ge", 0.5008, 0.0012, 0.0957], ["Ge", 0.748, 0.2555, 0.0925], ["Ge", 0.4984, 0.5043, 0.0918], ["Ge", 0.7576, 0.7393, 0.0943], ["Ge", 0.1388, 0.3755, 0.0491], ["Ge", 0.3807, 0.1301, 0.0488], ["Ge", 0.1228, 0.8813, 0.0461], ["Ge", 0.3692, 0.6363, 0.0441], ["Ge", 0.6347, 0.3891, 0.0424], ["Ge", 0.8865, 0.1355, 0.0482], ["Ge", 0.6295, 0.8725, 0.0541], ["Ge", 0.8758, 0.6217, 0.0385], ["Ge", 0.0379, 0.2345, 0.0004], ["Ge", 0.24, 0.0232, 0.0034], ["Ge", 0.9804, 0.7834, 0.9945], ["Ge", 0.2731, 0.4831, 0.9981], ["Ge", 0.489, 0.2699, 0.0002], ["Ge", 0.7665, 0.9887, 0.0122], ["Ge", 0.5044, 0.7662, 0.001], ["Ge", 0.7148, 0.542, 0.983], ["O", 0.2298, 0.0766, 0.6195], ["Zr", 0.6092, 0.4571, 0.8025], ["O", 0.4639, 0.6117, 0.6762], ["O", 0.4291, 0.3064, 0.7034], ["Zr", 0.8306, 0.8033, 0.9085], ["O", 0.9578, 0.8292, 0.688], ["O", 0.2302, 0.1614, 0.7079], ["O", 0.2516, 0.3098, 0.6288], ["O", 0.137, 0.114, 0.5012], ["O", 0.2821, 0.3072, 0.5208], ["O", 0.1736, 0.8878, 0.7167], ["Zr", 0.5791, 0.8242, 0.8083], ["O", 0.3025, 0.4345, 0.8696], ["Zr", 0.0132, 0.9045, 0.746], ["Zr", 0.6091, 0.2955, 0.6926], ["O", 0.1866, 0.5032, 0.9503], ["Zr", 0.7893, 0.1088, 0.7419], ["Zr", 0.6179, 0.0892, 0.9162], ["O", 0.65, 0.4816, 0.932], ["O", 0.88, 0.9948, 0.7842], ["O", 0.7981, 0.6206, 0.7199], ["Y", 0.1347, 0.5885, 0.7609], ["Zr", 0.8843, 0.3723, 0.5654], ["Zr", 0.0889, 0.2131, 0.6212], ["O", 0.1368, 0.1233, 0.9798], ["O", 0.457, 0.9558, 0.7916], ["O", 0.0083, 0.036, 0.6233], ["O", 0.4851, 0.3816, 0.6225], ["O", 0.8497, 0.3169, 0.5033], ["O", 0.1205, 0.2696, 0.7965], ["O", 0.7525, 0.9935, 0.6941], ["O", 0.7137, 0.0125, 0.6012], ["O", 0.2755, 0.8247, 0.6115], ["O", 0.5827, 0.645, 0.5848], ["Zr", 0.5855, 0.6597, 0.9102], ["Y", 0.9607, 0.7378, 0.5491], ["O", 0.0121, 0.7457, 0.7754], ["O", 0.6825, 0.1664, 0.8606], ["O", 0.6851, 0.3799, 0.7478], ["O", 0.5004, 0.4466, 0.5359], ["O", 0.5642, 0.1525, 0.6501], ["Zr", 0.6001, 0.1453, 0.5791], ["O", 0.6725, 0.9775, 0.8125], ["O", 0.9642, 0.0698, 0.7094], ["O", 0.2005, 0.6562, 0.8248], ["O", 0.4855, 0.0292, 0.8794], ["Zr", 0.361, 0.8982, 0.8997], ["O", 0.7848, 0.4568, 0.8256], ["O", 0.0134, 0.3048, 0.9491], ["O", 0.6328, 0.6077, 0.4887], ["Zr", 0.5332, 0.1128, 0.812], ["O", 0.0034, 0.9097, 0.5221], ["O", 0.5246, 0.9928, 0.5356], ["Zr", 0.3383, 0.6234, 0.8664], ["Y", 0.3484, 0.9636, 0.5711], ["O", 0.9564, 0.5334, 0.5296], ["Y", 0.1229, 0.8866, 0.6446], ["O", 0.4234, 0.1659, 0.5838], ["O", 0.3781, 0.3731, 0.9763], ["O", 0.8999, 0.2563, 0.7607], ["O", 0.5847, 0.6321, 0.9904], ["O", 0.859, 0.8873, 0.9801], ["O", 0.6839, 0.7491, 0.6592], ["Zr", 0.9336, 0.3564, 0.8185], ["O", 0.2223, 0.9587, 0.8621], ["O", 0.309, 0.8393, 0.5159], ["O", 0.2815, 0.4469, 0.77], ["Zr", 0.618, 0.6502, 0.7159], ["O", 0.9114, 0.7295, 0.8573], ["O", 0.7629, 0.7781, 0.5256], ["O", 0.0588, 0.3678, 0.5856], ["Zr", 0.2951, 0.3167, 0.8159], ["Zr", 0.6288, 0.4688, 0.5978], ["Y", 0.304, 0.0079, 0.7493], ["Zr", 0.1345, 0.3758, 0.908], ["O", 0.5112, 0.8677, 0.6112], ["O", 0.4229, 0.5835, 0.9252], ["O", 0.5065, 0.8135, 0.9433], ["O", 0.5291, 0.2326, 0.9432], ["O", 0.0063, 0.7686, 0.9364], ["O", 0.7602, 0.9737, 0.903], ["O", 0.7578, 0.6731, 0.9418], ["Zr", 0.0749, 0.197, 0.7346], ["O", 0.6597, 0.6573, 0.7879], ["O", 0.7812, 0.2224, 0.6845], ["O", 0.9736, 0.4863, 0.7701], ["O", 0.6153, 0.1556, 0.7521], ["O", 0.5652, 0.8101, 0.7364], ["O", 0.2212, 0.5566, 0.6937], ["Zr", 0.6711, 0.8003, 0.5882], ["O", 0.6658, 0.0671, 0.9797], ["O", 0.9873, 0.9676, 0.8661], ["O", 0.259, 0.7501, 0.9038], ["O", 0.119, 0.6637, 0.4966], ["Y", 0.096, 0.792, 0.8662], ["O", 0.9012, 0.222, 0.6049], ["Zr", 0.3753, 0.4774, 0.71], ["O", 0.0362, 0.442, 0.8622], ["Y", 0.1215, 0.5213, 0.6293], ["O", 0.2929, 0.5374, 0.5899], ["O", 0.4036, 0.0165, 0.6877], ["O", 0.4992, 0.3211, 0.8281], ["Y", 0.575, 0.9374, 0.6777], ["O", 0.6875, 0.3012, 0.5762], ["O", 0.2043, 0.2288, 0.8755], ["Y", 0.4031, 0.6871, 0.6138], ["Zr", 0.8474, 0.078, 0.6417], ["O", 0.9638, 0.5389, 0.6696], ["O", 0.3154, 0.9666, 0.9577], ["O", 0.6463, 0.1496, 0.5008], ["Y", 0.4811, 0.4014, 0.906], ["O", 0.8425, 0.7905, 0.6034], ["O", 0.1181, 0.0401, 0.7806], ["O", 0.3568, 0.1581, 0.7978], ["O", 0.5301, 0.548, 0.8552], ["Y", 0.8515, 0.6364, 0.7971], ["Zr", 0.3544, 0.3763, 0.5761], ["Zr", 0.8285, 0.0466, 0.8471], ["O", 0.5028, 0.528, 0.7531], ["O", 0.0373, 0.2948, 0.6792], ["Y", 0.8611, 0.4128, 0.7072], ["O", 0.0481, 0.703, 0.6146], ["Zr", 0.1097, 0.0959, 0.8454], ["Zr", 0.878, 0.6944, 0.66], ["O", 0.6773, 0.7703, 0.8678], ["Zr", 0.365, 0.1703, 0.6552], ["O", 0.8031, 0.5068, 0.5942], ["O", 0.4479, 0.7692, 0.8538], ["O", 0.9413, 0.1897, 0.8495], ["O", 0.6741, 0.4482, 0.666]]}, "structure_after_r2scan": {"lattice_angstrom": [[11.361, 0.0, 0.0], [0.0, 11.361, 0.0], [0.0, 0.0, 29.967]], "sites_fractional": [["Ge", 0.0345, 0.0019, 0.4779], ["Ge", 0.2239, 0.2268, 0.4756], ["Ge", 0.0348, 0.5381, 0.4741], ["Ge", 0.2421, 0.7558, 0.4731], ["Ge", 0.5455, 0.0228, 0.4784], ["Ge", 0.7497, 0.2366, 0.4675], ["Ge", 0.5194, 0.5065, 0.4748], ["Ge", 0.7235, 0.7249, 0.4665], ["Ge", 0.1233, 0.3733, 0.4289], ["Ge", 0.3815, 0.1238, 0.4334], ["Ge", 0.1344, 0.8809, 0.4226], ["Ge", 0.3726, 0.622, 0.4314], ["Ge", 0.6266, 0.3724, 0.4252], ["Ge", 0.884, 0.1082, 0.4292], ["Ge", 0.6239, 0.8763, 0.4242], ["Ge", 0.8839, 0.6274, 0.4254], ["Ge", 0.9959, 0.2485, 0.3807], ["Ge", 0.2601, 0.0062, 0.379], ["Ge", 0.0028, 0.7558, 0.378], ["Ge", 0.2507, 0.4979, 0.3807], ["Ge", 0.4982, 0.2482, 0.3801], ["Ge", 0.7541, 0.9984, 0.3785], ["Ge", 0.493, 0.7477, 0.3801], ["Ge", 0.7535, 0.5007, 0.3792], ["Ge", 0.125, 0.125, 0.3317], ["Ge", 0.375, 0.375, 0.3317], ["Ge", 0.125, 0.625, 0.3317], ["Ge", 0.375, 0.875, 0.3317], ["Ge", 0.625, 0.125, 0.3317], ["Ge", 0.875, 0.375, 0.3317], ["Ge", 0.625, 0.625, 0.3317], ["Ge", 0.875, 0.875, 0.3317], ["Ge", 0.0, 0.0, 0.2843], ["Ge", 0.25, 0.25, 0.2843], ["Ge", 0.0, 0.5, 0.2843], ["Ge", 0.25, 0.75, 0.2843], ["Ge", 0.5, 0.0, 0.2843], ["Ge", 0.75, 0.25, 0.2843], ["Ge", 0.5, 0.5, 0.2843], ["Ge", 0.75, 0.75, 0.2843], ["Ge", 0.125, 0.375, 0.2369], ["Ge", 0.375, 0.125, 0.2369], ["Ge", 0.125, 0.875, 0.2369], ["Ge", 0.375, 0.625, 0.2369], ["Ge", 0.625, 0.375, 0.2369], ["Ge", 0.875, 0.125, 0.2369], ["Ge", 0.625, 0.875, 0.2369], ["Ge", 0.875, 0.625, 0.2369], ["Ge", 0.0, 0.25, 0.1896], ["Ge", 0.25, 0.0, 0.1896], ["Ge", 0.0, 0.75, 0.1896], ["Ge", 0.25, 0.5, 0.1896], ["Ge", 0.5, 0.25, 0.1896], ["Ge", 0.75, 0.0, 0.1896], ["Ge", 0.5, 0.75, 0.1896], ["Ge", 0.75, 0.5, 0.1896], ["Ge", 0.125, 0.125, 0.1422], ["Ge", 0.375, 0.375, 0.1422], ["Ge", 0.125, 0.625, 0.1422], ["Ge", 0.375, 0.875, 0.1422], ["Ge", 0.625, 0.125, 0.1422], ["Ge", 0.875, 0.375, 0.1422], ["Ge", 0.625, 0.625, 0.1422], ["Ge", 0.875, 0.875, 0.1422], ["Ge", 0.9995, 0.0019, 0.0957], ["Ge", 0.2529, 0.2489, 0.0965], ["Ge", 0.9977, 0.5018, 0.0915], ["Ge", 0.2415, 0.7518, 0.0937], ["Ge", 0.4997, 0.0012, 0.0963], ["Ge", 0.7473, 0.2555, 0.0928], ["Ge", 0.4974, 0.504, 0.0915], ["Ge", 0.7551, 0.7394, 0.0943], ["Ge", 0.1331, 0.3739, 0.0491], ["Ge", 0.3767, 0.1252, 0.0485], ["Ge", 0.1165, 0.8771, 0.0458], ["Ge", 0.3632, 0.6328, 0.044], ["Ge", 0.6285, 0.3833, 0.0415], ["Ge", 0.8822, 0.132, 0.0485], ["Ge", 0.6245, 0.8706, 0.0541], ["Ge", 0.8707, 0.6204, 0.0375], ["Ge", 0.0319, 0.231, 0.0015], ["Ge", 0.2327, 0.019, 0.0047], ["Ge", 0.9704, 0.7837, 0.9942], ["Ge", 0.2664, 0.4795, 0.9978], ["Ge", 0.4816, 0.2658, 0.0003], ["Ge", 0.7597, 0.9878, 0.0129], ["Ge", 0.4984, 0.7623, 0.0021], ["Ge", 0.7028, 0.5388, 0.9837], ["O", 0.2292, 0.0722, 0.6185], ["Zr", 0.5842, 0.4545, 0.8006], ["O", 0.4566, 0.5946, 0.6765], ["O", 0.4227, 0.3179, 0.6966], ["Zr", 0.816, 0.7951, 0.9086], ["O", 0.9364, 0.8319, 0.6845], ["O", 0.224, 0.161, 0.707], ["O", 0.2548, 0.3044, 0.625], ["O", 0.1326, 0.1141, 0.5009], ["O", 0.2708, 0.3146, 0.5199], ["O", 0.1536, 0.8888, 0.7135], ["Zr", 0.559, 0.8086, 0.8081], ["O", 0.285, 0.4286, 0.8697], ["Zr", 0.9908, 0.9068, 0.7423], ["Zr", 0.5952, 0.3326, 0.6729], ["O", 0.1759, 0.4945, 0.9507], ["Zr", 0.7736, 0.1277, 0.7364], ["Zr", 0.604, 0.0766, 0.9174], ["O", 0.6353, 0.4772, 0.9333], ["O", 0.8516, 0.0011, 0.7781], ["O", 0.7958, 0.6211, 0.7202], ["Y", 0.1196, 0.5943, 0.7601], ["Zr", 0.8827, 0.3786, 0.5614], ["Zr", 0.0865, 0.2187, 0.6188], ["O", 0.1331, 0.1227, 0.9814], ["O", 0.4379, 0.9454, 0.7916], ["O", 0.002, 0.0427, 0.62], ["O", 0.4953, 0.3899, 0.6146], ["O", 0.8518, 0.3106, 0.5016], ["O", 0.1004, 0.261, 0.7962], ["O", 0.7329, 0.0118, 0.6884], ["O", 0.7124, 0.0277, 0.5945], ["O", 0.2697, 0.8219, 0.612], ["O", 0.5721, 0.6688, 0.5785], ["Zr", 0.5709, 0.6516, 0.9116], ["Y", 0.9416, 0.7349, 0.546], ["O", 0.9956, 0.7528, 0.7759], ["O", 0.6625, 0.1547, 0.8621], ["O", 0.6455, 0.4243, 0.7333], ["O", 0.4932, 0.4546, 0.5302], ["O", 0.5523, 0.1698, 0.6443], ["Zr", 0.5968, 0.1601, 0.5756], ["O", 0.6505, 0.9557, 0.817], ["O", 0.9503, 0.0775, 0.7048], ["O", 0.1866, 0.6519, 0.8241], ["O", 0.466, 0.0225, 0.8812], ["Zr", 0.3404, 0.8933, 0.8991], ["O", 0.7642, 0.4396, 0.8183], ["O", 0.0015, 0.2958, 0.9496], ["O", 0.637, 0.6055, 0.4867], ["Zr", 0.514, 0.0997, 0.8144], ["O", 0.9982, 0.906, 0.5208], ["O", 0.5367, 0.9665, 0.5338], ["Zr", 0.3214, 0.6168, 0.8675], ["Y", 0.3482, 0.9598, 0.5706], ["O", 0.9659, 0.5301, 0.5262], ["Y", 0.1105, 0.888, 0.6409], ["O", 0.421, 0.1608, 0.5757], ["O", 0.3717, 0.3698, 0.9773], ["O", 0.8883, 0.2663, 0.755], ["O", 0.5706, 0.6239, 0.9931], ["O", 0.8479, 0.8852, 0.9804], ["O", 0.669, 0.7448, 0.6645], ["Zr", 0.9206, 0.3504, 0.8163], ["O", 0.2031, 0.9549, 0.8614], ["O", 0.3069, 0.8403, 0.5148], ["O", 0.2499, 0.4327, 0.7684], ["Zr", 0.6104, 0.6307, 0.7156], ["O", 0.898, 0.717, 0.8584], ["O", 0.7549, 0.792, 0.5183], ["O", 0.0573, 0.3748, 0.5848], ["Zr", 0.2775, 0.3098, 0.8161], ["Zr", 0.628, 0.4941, 0.5844], ["Y", 0.2888, 0.0025, 0.7476], ["Zr", 0.1177, 0.3708, 0.9077], ["O", 0.5026, 0.8767, 0.6128], ["O", 0.4072, 0.5757, 0.9259], ["O", 0.4959, 0.8073, 0.9445], ["O", 0.5176, 0.2255, 0.9437], ["O", 0.993, 0.7675, 0.936], ["O", 0.7467, 0.964, 0.9023], ["O", 0.7443, 0.6685, 0.9448], ["Zr", 0.0652, 0.1978, 0.7318], ["O", 0.6466, 0.6426, 0.7879], ["O", 0.7614, 0.2456, 0.6803], ["O", 0.9635, 0.4887, 0.7698], ["O", 0.6179, 0.1567, 0.7642], ["O", 0.5471, 0.7928, 0.7381], ["O", 0.2039, 0.5621, 0.6927], ["Zr", 0.6537, 0.8327, 0.5762], ["O", 0.6591, 0.0664, 0.9804], ["O", 0.9662, 0.9606, 0.8607], ["O", 0.2398, 0.7437, 0.9033], ["O", 0.1194, 0.6663, 0.4937], ["Y", 0.0789, 0.7871, 0.8633], ["O", 0.8979, 0.2321, 0.6032], ["Zr", 0.3541, 0.4773, 0.7128], ["O", 0.0135, 0.4352, 0.8634], ["Y", 0.1102, 0.5358, 0.6258], ["O", 0.2908, 0.5399, 0.5907], ["O", 0.4045, 0.0175, 0.6899], ["O", 0.4779, 0.318, 0.8285], ["Y", 0.5691, 0.9179, 0.682], ["O", 0.688, 0.3133, 0.572], ["O", 0.1826, 0.2239, 0.8742], ["Y", 0.4016, 0.6887, 0.6158], ["Zr", 0.8414, 0.0888, 0.6378], ["O", 0.9402, 0.5389, 0.6595], ["O", 0.3019, 0.96, 0.9578], ["O", 0.6393, 0.1477, 0.4992], ["Y", 0.4685, 0.3933, 0.9054], ["O", 0.8132, 0.7933, 0.5994], ["O", 0.0985, 0.0376, 0.7773], ["O", 0.3393, 0.1511, 0.7976], ["O", 0.5178, 0.5405, 0.8563], ["Y", 0.8372, 0.6304, 0.7973], ["Zr", 0.3499, 0.3804, 0.5738], ["Zr", 0.8051, 0.0374, 0.8434], ["O", 0.4603, 0.5386, 0.7609], ["O", 0.0374, 0.2976, 0.6767], ["Y", 0.8499, 0.4246, 0.7052], ["O", 0.0312, 0.713, 0.6104], ["Zr", 0.0881, 0.0917, 0.8422], ["Zr", 0.8517, 0.6978, 0.6568], ["O", 0.6642, 0.7534, 0.8683], ["Zr", 0.3601, 0.1644, 0.6546], ["O", 0.7962, 0.5273, 0.5769], ["O", 0.4314, 0.7614, 0.8558], ["O", 0.9177, 0.1826, 0.8449], ["O", 0.6798, 0.482, 0.652]]}, "definitions": "The barrier for holes is the channel's valence edge less the insulator's, and that for electrons is the insulator's conduction edge less the channel's. By our own rule, the glass's valence edge passes over one filled level for every 20 anions, which in oxides usually puts it 0.2 to 0.7 eV under the highest, and with nitrogen can put it further. Its conduction edge passes over up to as many empty levels that are spread over fewer than ten atoms.", "run_times": ["r²SCAN and HSE06 on the channel's crystal in our DFT code (8 atoms): 44 s on 16 vCPUs (Intel Xeon).", "melt, quench and vibrations of the glass with PET-MAD, 6 runs (97 atoms): 1,928 to 1,986 s each on 4 vCPUs (AMD EPYC).", "r²SCAN relaxation of the glass in our DFT code, 6 runs (97 atoms): 87 to 364 s each on 16 vCPUs (AMD EPYC, Intel Xeon).", "levels of the glass in our DFT code, once with HSE06 and twice with dielectric-dependent PBE0, 6 runs (97 atoms): 186 to 723 s each on 16 vCPUs (AMD EPYC, Intel Xeon).", "melt and quench of the insulator on the channel with PET-MAD, 10 runs (218 atoms): 545 to 1,784 s each on 16 vCPUs (AMD EPYC, Intel Xeon).", "r²SCAN relaxation of the stack in our DFT code, 10 runs (218 atoms): 170 to 434 s each on 16 vCPUs (AMD EPYC, Intel Xeon)."]}